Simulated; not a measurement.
{"formula": "AgAu2", "space_group": "Cmcm", "property": "Mössbauer parameters", "of": {"nucleus": "197Au"}, "method": {"name": "r²SCAN", "program": "dft", "known_error": "Those of linear gold(I) were 11 to 38% too small, and those of square-planar gold(III) up to 1.9 mm/s off, most of all where the measured one is near zero."}, "notes": ["Spin–orbit coupling is left out, which can move the gradients at and beside Au. In our tests it moved some heavy elements' by next to nothing, and Bi's in Bi₂Se₃ by over half."], "structure": {"cell": {"a": 4.113, "b": 12.348, "c": 4.117}, "sites": [["Ag", "4c", 0, 0.0834, 0.25], ["Au", "4c", 0, 0.4177, 0.25], ["Au", "4c", 0, 0.7493, 0.25]], "relaxed_in": "r²SCAN", "starting_structure": "a calculated one from the Alexandria database"}, "values": {"sites": {"Au1": {"isomer_shift_mm_per_s": null, "quadrupole_splitting_mm_per_s": 0.46, "Vzz_1e21_V_per_m2": 4.06, "asymmetry": 0.61, "Vzz_axis": "along a"}, "Au2": {"isomer_shift_mm_per_s": null, "quadrupole_splitting_mm_per_s": 0.27, "Vzz_1e21_V_per_m2": 2.55, "asymmetry": 0.19, "Vzz_axis": "along b"}}}, "ground_state": {"method": "r²SCAN", "program": "dft", "energy_above_hull_meV_per_atom": 3, "magnetic_order": "none"}, "notes_on_the_results": {"notes": ["The parameters are for atoms at rest. Velocities are for the γ ray of 77.3 keV. The splitting has the sign of eQVzz, for the ground level's tabulated quadrupole moment Q of +547 mb (Stone, IAEA, INDC(NDS)-0833, 2021). A site's number counts its element's sites in the structure's order.", "At Au1 the isomer shift comes out as +0.20 mm/s.", "At Au2 the isomer shift comes out as −0.10 mm/s.", "By Löwdin's projections in the DFT code, Au1's d orbitals hold 9.79 electrons, and dxy + dx²−y² − (dxz + dyz)/2 − dz² is −0.01, with z along the axis of Vzz; Au2's d orbitals hold 9.79 electrons, and dxy + dx²−y² − (dxz + dyz)/2 − dz² is −0.01, with z along the axis of Vzz. These counts move charge from anions to cations, so they compare only between sites with like neighbours, and to about 0.03 electron. A positive imbalance makes Vzz more positive, but uneven p orbitals, which aren't counted, often outweigh it.", "The isomer shift is against a source in Pt, from the density at the nucleus by a straight line that is fitted to the measured shifts of 12 sites. It misses those by nearly a fifth of their range, so the shift isn't given as a value."]}, "run_times": {"this_property": ["r²SCAN single point with electric field gradients (6 atoms, 3,900 k-points): 2.2 min on 4 vCPUs (Intel Xeon).", "r²SCAN single point with electric field gradients on a coarser k-mesh as a check (6 atoms, 1,920 k-points): 69 s on 4 vCPUs (Intel Xeon).", "r²SCAN single point (6 atoms, 768 k-points): 32 s on 4 vCPUs (AMD EPYC).", "Together these used 16 vCPU-minutes."]}}